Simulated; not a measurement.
{"formula": "Hf2Pd2GaBi", "space_group": "I-42d", "property": "piezoelectric response", "method": {"name": "r²SCAN, from the Berry phases and stresses of strained cells, the Born charges and the vibrations at Γ, at 0 K", "program": "dft", "known_error": "In our tests of r²SCAN on three crystals like wurtzite, d₃₃ was 2 to 20% from the measured one, and a soft crystal's coefficients, or those whose electrons' and atoms' parts largely cancel, can be much further off."}, "notes": ["The coefficients are the independent ones of one domain, in Voigt's notation, with x along a and y in the plane of a and b. e is for a held strain, and d for a free crystal. Both change sign in the inverted crystal.", "The values leave out spin–orbit coupling.", "The remaining notes are on the crystal's structure and ground state.", "Without spin–orbit coupling, the gap in r²SCAN of a compound of Pb, Bi or Po can be far wider than the real one, as it is in PbTe and Bi₂Te₃."], "values": {"largest_longitudinal_e_C_per_m2": 0.24, "largest_longitudinal_d_pC_per_N": 1.8, "largest_shear_d_pC_per_N": 3.7, "size_of_hydrostatic_d_pC_per_N": 0.0, "largest_longitudinal_g_mV_m_per_N": 8.6, "largest_thickness_coupling_k2_percent": 0.1, "largest_shear_thickness_coupling_k2_percent": 0.4, "largest_clamped_film_e31f_C_per_m2": 0.25, "largest_harvesting_figure_GPa": 0.29, "e_C_per_m2": {"e14": -0.24, "e36": -0.14}, "d_pC_per_N": {"d14": -3.7, "d36": -2.2}, "elastic_constants_GPa": {"C11": 182, "C12": 102, "C13": 99.3, "C33": 182, "C44": 65.9, "C66": 66.2}}, "structure": {"cell": {"a": 6.305, "c": 12.529}, "sites": [["Hf", "8c", 0, 0, 0.2428], ["Pd", "8d", 0.2382, 0.25, 0.125], ["Ga", "4a", 0, 0, 0], ["Bi", "4b", 0, 0, 0.5]], "relaxed_in": "r²SCAN", "starting_structure": "a calculated one from the Open Quantum Materials Database"}, "ground_state": {"method": "r²SCAN", "program": "dft", "energy_above_hull_meV_per_atom": 11, "magnetic_order": "none"}, "notes_on_the_results": {"notes": ["The longitudinal e is largest in size along (x, y, z) = (0.58, 0.58, 0.58), at −0.24 C/m². Of that, +0.01 comes from the electrons with the atoms held, and −0.25 from the atoms' shifts, to which the vibration at 148 cm⁻¹ (44% Hf, 42% Ga and 13% Bi, by kinetic energy) gives −0.18.", "A plate's most nearly longitudinal thickness vibration has a coupling k² of up to 0.1%, with the plate's normal along (x, y, z) = (0.58, 0.58, 0.57). Along it, the static permittivity with the cell held is 24.0, and the stiffness against stretching is 215 GPa. A shear thickness vibration's k² is up to 0.4%, with the normal along the lattice's [110]. Its motion is along (x, y, z) = (0.00, 0.00, 1.00), with an e of 0.24 C/m² in size and a stiffness at zero field of 65.9 GPa. The static permittivity along that normal is 23.7.", "In a film that its substrate holds in the plane, the transverse coefficient e₃₁,f, which is the charge on its faces for a stretch in the plane, is up to 0.25 C/m² in size, with the film's normal along (x, y, z) = (0.58, 0.58, 0.57). With that normal, e₃₁,f is +0.25 C/m² for a stretch along (x, y, z) = (−0.40, −0.40, 0.82), against +0.18 for one across that. Of the +0.25, 0.00 comes from the electrons with the atoms held, and +0.25 from the atoms' shifts, to which the vibration at 148 cm⁻¹ (44% Hf, 42% Ga and 13% Bi, by kinetic energy) gives +0.23. The harvesting figure e₃₁,f²/ε is up to 0.29 GPa, with the normal along (x, y, z) = (0.58, 0.58, 0.57), where the film's relative permittivity is 24.0.", "In size, the largest longitudinal d is 1.8 pC/N, along (x, y, z) = (0.58, 0.58, 0.58). The largest voltage coefficient g of a plate with electrodes on its faces, which is d over the free crystal's permittivity, both along its normal, is 8.6 mV m/N, along (x, y, z) = (0.58, 0.58, 0.57). The largest shear coefficient of any cut is 3.7 pC/N in size, with the field along a, and the shear in the plane normal to the field. The crystal isn't polar, so an equal pressure on all sides gives no polarisation."]}, "run_times": {"this_property": ["r²SCAN DFPT Γ-point phonons, permittivity and Born charges with their ground state (12 atoms, 147 k-points, further k-points of its own for the field's response): 94 s on 16 vCPUs (AMD EPYC).", "r²SCAN single point with Berry-phase polarisation, 3 runs (12 atoms, 7×7×7 k-mesh): 48 to 80 s each on 4 vCPUs (Intel Xeon), summing to 3.4 min.", "r²SCAN single point with Berry-phase polarisation, 2 runs (12 atoms, 7×7×7 k-mesh): 42 s each on 16 vCPUs (Intel Xeon).", "Together these used 61 vCPU-minutes."]}}